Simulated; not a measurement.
{"formula": "Sn2TeSe6", "space_group": "C2/m", "property": "point defect", "of": {"defect": "Te on Sn's site"}, "method": {"name": "r²SCAN+rVV10 supercell at one k-point, searched from several starting structures in PBEsol, corrected for its size, and set against HSE06's band edges", "program": "VASP 6.6.1, with our DFT code for the band edges and the permittivity, and pydefect 0.10.1 for the correction"}, "notes": ["Charges from +2 to 0 were calculated, in a supercell of 54 atoms whose images lie 11.6 Å apart. There, at one mean-value k-point, away from Γ, VASP relaxed ten defect structures with PBEsol, and then, with r²SCAN+rVV10, the best at each charge that the defect held. A relaxation stops, often at its first step in the second functional, once it is predicted to gain under 4 meV more in the first or 8 meV in the second, and that gain is counted. One that runs out of steps may have up to 50 meV left. The size correction (after Kumagai and Oba) uses a static permittivity of 9 to 66 by axis.", "Only the nearest neighbours are listed, so longer bonds may be left out."], "caution": "Some of these results are doubtful; see the notes after them.", "values": {"host_band_gap_eV": 0.59, "stable_charges": [0], "further_charges_may_be_stable": true, "transition_levels": [], "formation_energy_with_fermi_level_at_valence_band_top_eV": {"0": 0.03}, "formation_energy_with_fermi_level_in_mid_gap_eV": 0.03, "growth_for_these_energies": {"favours_the_defect": "most", "chemical_potentials_from_elements_at_0_K_eV": {"Te": -0.03, "Sn": -1.31}, "in_equilibrium_with": ["the phases into which the crystal would decompose, in its place", "solid SnSe₂ from the Materials Project", "solid TeSe₂ from the Materials Project"]}}, "structure": {"cell": {"a": 16.674, "b": 3.864, "c": 7.734, "beta": 103.06}, "sites": [["Sn", "4i", 0.3327, 0, 0.6649], ["Te", "2a", 0, 0, 0], ["Se", "4i", 0.1725, 0, 0.0898], ["Se", "4i", 0.166, 0, 0.5824], ["Se", "4i", 0.5002, 0, 0.7376]], "relaxed_in": "r²SCAN+rVV10", "starting_structure": "a calculated one from the Alexandria database"}, "ground_state": {"method": "r²SCAN+rVV10", "program": "our DFT code", "energy_above_hull_meV_per_atom": 8, "magnetic_order": "none"}, "notes_on_the_results": {"notes": ["Aligned by the mean electrostatic potential, HSE06's valence-band top lies 0.12 eV below r²SCAN+rVV10's, and its conduction-band bottom 0.16 eV above r²SCAN+rVV10's, whose gap is 0.31 eV with the supercell's settings. These values leave out spin–orbit coupling, which hardly changes the ground state's gap. Unless it is said below, a deep level stays put while those edges move, so its depth changes by that edge's shift.", "The defect is neutral at every Fermi level, with no level in the gap.", "At a charge of 0, it has 6 Se at 2.77 to 2.83 Å, where Sn had 6 Se at 2.72 Å.", "These energies put the crystal 8 meV per atom above its competing phases of other formulas, which is within the functional's error, so it is taken as level with them, which narrows the chemical potentials' range or fixes them.", "No run was made at a negative charge, since the search stops where PBEsol shows no level of the defect's own for more electrons, so such a state isn't ruled out.", "The remaining notes are on the crystal's structure and ground state.", "In r²SCAN+rVV10, a gap as narrow as this crystal's is often half the real one, or less."], "on_the_method": {"known_error": "This sort of defect wasn't checked systematically, but donors' levels deeper than 0.1 eV were 0.4 eV from measured ones on average, and anion vacancies' 0.6 eV; formation energies were 0.5 eV off for Schottky and Frenkel pairs, nearly all in halides, and a like calculation of neutral oxygen vacancies was 0.8 eV off."}}, "run_times": {"this_property": ["Our DFT code, r²SCAN single point, 2 runs (9 atoms): 8 s (36 k-points) and 15 s (160 k-points) on 4 vCPUs (AMD EPYC).", "Our DFT code, r²SCAN single point with band energies (9 atoms, 96 k-points, bands at 170 k-points): 19 s on 16 vCPUs (AMD EPYC).", "Our DFT code, r²SCAN single point with band energies (9 atoms, 96 k-points, bands at 53 k-points): 19 s on 4 vCPUs (AMD EPYC).", "Our DFT code, HSE06 single point with band energies (9 atoms, 80 k-points, bands at 6 k-points): 4.0 min on 16 vCPUs (Intel Xeon).", "Our DFT code, r²SCAN single point with band energies (9 atoms, 96 k-points, bands at 4 k-points): 20 s on 4 vCPUs (Intel Xeon).", "Our DFT code, r²SCAN DFPT Γ-point phonons, permittivity and Born charges with their ground state (9 atoms, 96 k-points, 288-point k-mesh for the density and further k-points of its own for the field's response): 4.3 min on 16 vCPUs (Intel Xeon).", "pydefect, finite-size charge corrections, 5 runs: 2 s each on 4 vCPUs (AMD EPYC), summing to 10 s.", "Its runs, timed or not, include those on the perfect crystal, and any on an element, but not those behind its hull of competing phases."]}}